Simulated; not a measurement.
{"formula": "RbTl2VCl6", "space_group": "R-3", "property": "relaxed structure and formation energy", "method": {"name": "r²SCAN+U+rVV10 (U = 1 eV on V)", "program": "our DFT code", "known_error": "On oxides and halides with a U in our tests, it missed measured formation enthalpies by 0.03 eV per atom and volumes by 2% on average. Its competing phases and elements may have used any of our builds. Put on one zero, their energies agreed within 0.13 meV per atom in nine of ten, but about one magnetic run in fifty ended in another state."}, "notes": ["A learned potential took the relaxation's first steps, and DFT finished it. No distortion of lower symmetry was looked for, except any that an order of spins or orbitals brings, so the crystal may be unstable against one.", "The values with spin–orbit coupling rest on a further run, with no atom moved and the spins started along c. All the others leave it out. In our tests on six compounds, our DFT code and VASP differed by 0.01 eV per atom on average in the coupling's effect on the formation energy.", "The hull is built from a list of measured and predicted phases of these elements, in the same method. Most of those were relaxed by a learned potential and then loosely by DFT, which in a few left the potential's cell as it was.", "The energies of the metals with a U, and of O₂, F₂ and Cl₂, each have a shift that is fitted to measured formation enthalpies.", "The formation energy is relative to bcc Rb, hcp Tl, V's fitted energy and Cl₂'s fitted energy.", "Our list of phases has no other structure of this formula, so none was compared.", "In our tests on five chlorides and bromides, the gap in r²SCAN with a U was up to 1.5 eV too narrow.", "r²SCAN+U+rVV10 can choose the wrong magnetic order, or give one to a crystal that really has none."], "caution": "Some of these results are doubtful; see the notes after them.", "values": {"formation_energy_eV_per_atom": -1.517, "energy_above_hull_meV_per_atom": 37, "band_gap_eV": 1.42, "gap_is_direct": false, "least_direct_gap_eV": 1.5, "density_g_per_cm3": 4.3, "volume_Å3_per_atom": 29.29, "magnetic_order": "ferromagnetic", "kind_of_order_is_decided_in_this_method": false, "net_moment_μB_per_formula_unit": 2.0, "formation_energy_with_spin_orbit_eV_per_atom": -1.48, "band_gap_with_spin_orbit_eV": 1.42, "dimensions_of_bonding": 3, "is_polar": false, "nearest_neighbours_Å": {"V–Cl": 2.39, "Rb–Cl": 3.16, "Tl–Cl": 3.18}, "neighbours": {"Rb": "6 Cl at 3.16 Å", "Tl": "6 Cl (3 at 3.18 and 3 at 3.23 Å)", "V": "6 Cl at 2.39 Å [VCl₆ octahedron]", "Cl": "1 V at 2.39 Å, 1 Rb at 3.16 Å and 2 Tl at 3.18 and 3.23 Å"}, "shortest_distances_of_other_pairs_Å": {"Tl–V": 3.89}, "lowest_mixture_of_other_formulas": [{"formula": "Rb3V2Cl9", "space_group": "P6_3/mmc", "share_of_atoms": 0.467, "formation_energy_eV_per_atom": -1.888, "structure_is_by_analogy": true}, {"formula": "TlCl", "space_group": "Pm-3m", "share_of_atoms": 0.3, "formation_energy_eV_per_atom": -1.158, "structure_is_from": "the Materials Project"}, {"formula": "Tl3V2Cl9", "space_group": "P6_3/mmc", "share_of_atoms": 0.233, "formation_energy_eV_per_atom": -1.391, "structure_is_by_analogy": true}], "energy_above_that_mixture_meV_per_atom": 37}, "structure": {"cell": {"a": 7.897, "c": 16.266}, "sites": [["Rb", "3a", 0, 0, 0], ["Tl", "6c", 0, 0, 0.2611], ["V", "3b", 0, 0, 0.5], ["Cl", "18f", 0.0355, 0.2632, 0.5848]], "relaxed_in": "r²SCAN+U+rVV10 (U = 1 eV on V)", "before_relaxation": {"source": "a calculated one from the Alexandria database", "space_group": "R-3", "cell": {"a": 7.97, "c": 17.409}, "sites": [["Rb", "3a", 0, 0, 0], ["Tl", "6c", 0, 0, 0.2745], ["V", "3b", 0, 0, 0.5], ["Cl", "18f", 0.035, 0.2611, 0.5801]]}}, "notes_on_the_results": {"notes": ["Another state ties with parallel spins, which are shown by convention.", "Through its 6 Cl, Tl shares a face with 1 V, edges with 3 Tl, and corners with 3 V. Through its 6 Cl, V shares faces with 2 Tl, and corners with 6 Tl. That count leaves out Rb.", "The magnetic order is undecided, since the lowest states are too close to rank with confidence. The spins lie 7.1 Å or more apart and hardly couple, so they would be paramagnetic at all but the lowest temperatures.", "The gap depends on the order: in r²SCAN+U+rVV10 and on the same k-points, another state, with opposed spins and no net moment, has a gap that is 0.06 eV wider.", "Occupations of the d shells' natural orbitals, out of 1 for each spin, with U = 1 eV on V: V, majority 0.99 × 2, 0.28 × 2, 0.14 and minority 0.23 × 2, 0.09, 0.07 × 2.", "The electrons with a U may settle in several states, and this is the lowest that a search found in this cell.", "The band gap is indirect, from the zone-boundary point k = (0.5, 0, 0.5) to Γ. Both edges of the gap belong to the majority spin. The least direct gap within one spin lies at the zone-boundary point k = (0.5, 0, 0.5). Here k is in the reciprocal axes of the conventional cell."]}, "run_times": {"relaxation_and_ground_state": ["The learned potential PET-OMat, first guess at the structure, which DFT may not use (10 atoms): 5 s on 4 vCPUs (AMD EPYC).", "Our DFT code, r²SCAN+U+rVV10 single point, 7 runs: from 4 s (10 atoms, 3×3×3 k-mesh, light settings) to 17 s (20 atoms, 16 k-points, spin-polarised, light settings) on 4 vCPUs, summing to 70 s.", "Our DFT code, r²SCAN+U+rVV10 single point, 2 runs (20 atoms, 16 k-points, spin-polarised, light settings): 9 to 10 s each on 16 vCPUs (Intel Xeon).", "Our DFT code, r²SCAN+U+rVV10 search for the lowest filling of the orbitals, 2 runs (10 atoms, 2×2×2 k-mesh, spin-polarised, light settings): 13 to 44 s each on 4 vCPUs (AMD EPYC).", "Our DFT code, r²SCAN+U+rVV10 relaxation, 5 runs (spin-polarised): from 6 s (10 atoms, 50 k-points, 2 steps) to 85 s (20 atoms, 108 k-points, 2 steps) on 16 vCPUs (Intel Xeon), summing to 2.4 min.", "Our DFT code, r²SCAN+U+rVV10 single point with band energies, 3 runs (10 atoms, 6×6×6 k-mesh, spin-polarised): from 9 s (bands at 15 k-points) to 33 s (bands at 46 k-points) on 16 vCPUs, summing to 60 s.", "Our DFT code, r²SCAN+U+rVV10 single point with band energies (10 atoms, 3×3×3 k-mesh, bands at 13 k-points, spin-polarised): 10 s on 4 vCPUs (AMD EPYC).", "Our DFT code, r²SCAN+U+rVV10+SOC single point with band energies (10 atoms, 3×3×3 k-mesh, bands at 13 k-points): 11 s on 16 vCPUs (Intel Xeon).", "Together these used 72 vCPU-minutes."]}}